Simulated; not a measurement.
{"formula": "Nb3WMo2", "space_group": "Imma", "property": "Bader charges", "method": {"name": "r²SCAN, with Bader's analysis of the density", "program": "our DFT code", "known_error": "In our tests on over 100 crystals, our DFT code's and VASP's mean charges of an element differed by 0.01 e in the median, and by about 0.3 e at most, in perchlorates, where our DFT code's match a calculation with all the electrons."}, "notes": ["A Bader charge is not an oxidation state: in a salt it's usually smaller, and in an alloy it also counts how the atoms share the space.", "Our own script averages the atoms' charges, and gives any maximum of the density on a bond between two like atoms of a non-metal or metalloid to those atoms.", "Electrons between the atoms, as in an electride, count as an atom's unless the density has a maximum there.", "The values leave out spin–orbit coupling."], "structure": {"cell": {"a": 4.556, "b": 6.443, "c": 13.669}, "sites": [["Nb", "4a", 0, 0, 0], ["Nb", "8h", 0, 0.0011, 0.3337], ["W", "4e", 0, 0.25, 0.8326], ["Mo", "4e", 0, 0.25, 0.1665], ["Mo", "4e", 0, 0.25, 0.5008]], "relaxed_in": "r²SCAN", "starting_structure": "a calculated one from the Alexandria database"}, "values": {"mean_charges_e": {"Nb": 0.61, "W": -0.78, "Mo": -0.53}, "mean_basin_volumes_Å3": {"Nb": 14.8, "W": 19.7, "Mo": 18.1}}, "ground_state": {"method": "r²SCAN", "program": "our DFT code", "energy_above_hull_meV_per_atom": 10, "magnetic_order": "none"}, "run_times": {"this_property": ["Our DFT code, r²SCAN single point with Bader charges (12 atoms, 480 k-points): 16 s on 16 vCPUs (AMD EPYC)."]}}